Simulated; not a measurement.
{"material": "amorphous SiZrO₄ on monolayer WSe₂", "family": "amorphous insulators on monolayer channels", "design": {"channel": "WSe2", "host": "Si", "guest": "Zr", "share": 0.5, "nitrogen": 0}, "what": "one periodic stack of amorphous SiZrO₄ and monolayer WSe₂, with two interfaces", "formula": "W12Zr21H8O88Se24Si21", "method": "A stack is periodic, with one perfect trigonal prismatic sheet of 12 formula units between the two faces of a film of the insulator. The film was melted and quenched alone by the learned potential PET-MAD, with every mass set to 25 u, and four hydrogens on each face, which extra anions balance (two H₂O in an oxide). Restraints kept it within 21 Å, the anions apart, and each hydrogen on an anion near its face. That potential, with D3's dispersion, laid the sheet on the film and set the stack's height. Then r²SCAN+rVV10 relaxed its atoms for up to about eight steps at Γ, and r²SCAN at one other k-point lined up the sheet and the film's middle by the potentials at their atoms. The insulator's edges are medians over 6 cells of the glass alone, which PET-MAD quenched and r²SCAN relaxed. They are from PBE0 with 1/ε∞ of exact exchange, in one snapshot of PET-MAD's zero-point and 300 K vibrations. The sheet is cut from the 2H crystal, as r²SCAN+rVV10 relaxes that. Its edges are the free sheet's in HSE06, each moved as spin–orbit coupling moves r²SCAN's. The code is our DFT code, but for the crystal, the spin–orbit shifts and the glass's ε∞, which are VASP's.", "check_against_measurements": {"summary": "This method failed its check, against 20 barriers for holes by photoemission on MoS₂ and WS₂ of one or more layers. A change of insulator was 1.31 eV off (root mean square), where 0.5 was allowed and predicting no change gives 1.28. The values were 1.0 eV off, and the worst, one each of TiO₂ and ZnO, 2.5 eV. Three changes of channel on silica were 0.95 eV off, against 0.57. Six conduction edges by internal photoemission were from 0.4 eV too low to 1.4 eV too high. These figures are from before hydrogen was tethered to the anions in the melt. The channel's gap, which the barrier for electrons subtracts, is unchecked, as are the density, the permittivity and the bonds.", "properties": {}}, "caveats": ["The barriers rest on the dipoles of the film's faces, which the potential and the assumed amount of hydrogen set, and the standard errors leave that out. The potential feels no long-range field, and nothing keeps a film unpolarised. So a stack's barriers are for the film's middle, between faces whose own can differ by 2 eV. An insulator that is grown on a sheet may meet it quite differently, and its screening of the sheet's gap isn't included.", "A stack has a gap if r²SCAN gives it over 0.3 eV at its one k-point. The others are averaged in, and the mean is unsound if they are the majority.", "By our own rule, a cell is partly crystallised if its cations' strongest Bragg peak is over half a perfect crystal's. Glassy ones have 0.15 to 0.4 of it, and some lie between.", "The hybrid's gaps of these glasses can miss those of real films by about 2 eV either way. Silica's is 9.9 eV against a measured 8.9 (Afanas'ev and Stesmans, 2000).", "The quick quench leaves defects in some films, such as molecules of water, or silicon with under four anions."], "against_photoemission": "This very pair wasn't compared. In the check's SiO₂ on multilayer WSe₂, the insulator's conduction edge over the channel's valence edge is 0.41 eV below one group's measured value. This design may miss by another amount.", "this_stack": {"electron_barrier_ev": 1.735, "hole_barrier_ev": 3.812, "r2scan_gap_at_one_k_point_ev": 2.301}, "mean_of_all_stacks": {"electron_barrier_ev": 1.36, "hole_barrier_ev": 4.186, "percent_with_a_gap": 100.0}, "partly_crystallised": false, "strongest_bragg_peak_of_the_cations": 0.212, "closest_pair_across_without_hydrogen": {"atoms": "Se–O", "angstrom": 3.14}, "hydrogens_on_no_anion": 0, "oxygens_with_two_or_more_hydrogens": 0, "silicons_with_under_four_anions": 0, "quench_ps": 14.1, "structure_from_learned_potential": {"lattice_angstrom": [[11.424, 0.0, 0.0], [-5.712, 9.894, 0.0], [0.0, 0.0, 27.78]], "sites_fractional": [["W", 0.1845, 0.6864, 0.0544], ["Se", 0.8502, 0.352, 0.9951], ["Se", 0.8501, 0.3523, 0.1141], ["W", 0.3505, 0.0195, 0.0548], ["Se", 0.0169, 0.6865, 0.9948], ["Se", 0.0179, 0.6865, 0.1137], ["W", 0.1836, 0.1857, 0.0552], ["Se", 0.85, 0.8543, 0.9969], ["Se", 0.8502, 0.852, 0.1151], ["W", 0.3506, 0.5191, 0.0551], ["Se", 0.0166, 0.1852, 0.9954], ["Se", 0.0175, 0.1867, 0.1153], ["W", 0.5168, 0.8524, 0.0551], ["Se", 0.184, 0.5184, 0.9952], ["Se", 0.1833, 0.5197, 0.1146], ["W", 0.5165, 0.3522, 0.0547], ["Se", 0.1838, 0.0195, 0.9949], ["Se", 0.184, 0.0193, 0.1151], ["W", 0.6823, 0.6852, 0.0552], ["Se", 0.3498, 0.3522, 0.9951], ["Se", 0.3505, 0.3526, 0.115], ["W", 0.85, 0.0205, 0.0558], ["Se", 0.5169, 0.6856, 0.9951], ["Se", 0.5165, 0.6858, 0.1151], ["W", 0.6827, 0.1851, 0.0549], ["Se", 0.3512, 0.853, 0.9948], ["Se", 0.3497, 0.8524, 0.1147], ["W", 0.8499, 0.5192, 0.0545], ["Se", 0.5171, 0.1858, 0.9948], ["Se", 0.5166, 0.186, 0.1148], ["W", 0.0183, 0.8537, 0.055], ["Se", 0.6835, 0.5196, 0.9949], ["Se", 0.6835, 0.5189, 0.1144], ["W", 0.0171, 0.352, 0.0549], ["Se", 0.6838, 0.0189, 0.9952], ["Se", 0.6823, 0.019, 0.1152], ["Si", 0.5189, 0.5916, 0.4807], ["Zr", 0.6027, 0.7089, 0.591], ["Zr", 0.9793, 0.4902, 0.827], ["O", 0.8344, 0.7477, 0.8952], ["Zr", 0.5269, 0.9087, 0.7784], ["O", 0.0401, 0.3183, 0.3093], ["O", 0.025, 0.6487, 0.7629], ["O", 0.5277, 0.0724, 0.7401], ["O", 0.2241, 0.1061, 0.3432], ["O", 0.3787, 0.2106, 0.5097], ["O", 0.4026, 0.631, 0.4879], ["Si", 0.5842, 0.9583, 0.6543], ["Si", 0.9428, 0.2655, 0.5563], ["Si", 0.2733, 0.653, 0.4807], ["O", 0.0371, 0.1335, 0.7178], ["O", 0.6335, 0.5792, 0.7627], ["O", 0.0541, 0.9092, 0.2803], ["O", 0.4085, 0.5386, 0.7063], ["O", 0.6682, 0.8519, 0.5216], ["O", 0.226, 0.869, 0.589], ["O", 0.565, 0.3618, 0.5852], ["O", 0.5736, 0.5708, 0.532], ["O", 0.0162, 0.7227, 0.5386], ["Zr", 0.0905, 0.3148, 0.4528], ["Zr", 0.1118, 0.6739, 0.3982], ["O", 0.6519, 0.7064, 0.4498], ["Zr", 0.6732, 0.7948, 0.3766], ["O", 0.0937, 0.6853, 0.2631], ["O", 0.5717, 0.9995, 0.84], ["O", 0.8799, 0.7891, 0.799], ["O", 0.702, 0.1146, 0.6591], ["O", 0.5919, 0.0128, 0.4455], ["O", 0.8101, 0.7768, 0.6058], ["O", 0.012, 0.4966, 0.3658], ["O", 0.8548, 0.6497, 0.2886], ["Zr", 0.691, 0.247, 0.7115], ["O", 0.5984, 0.8797, 0.6082], ["O", 0.0437, 0.3712, 0.7745], ["Si", 0.9387, 0.3734, 0.3275], ["O", 0.8738, 0.552, 0.2057], ["Si", 0.3743, 0.9905, 0.5979], ["O", 0.8443, 0.8465, 0.3394], ["Zr", 0.1344, 0.2391, 0.3453], ["Zr", 0.5642, 0.3647, 0.515], ["O", 0.5647, 0.2846, 0.6742], ["O", 0.6471, 0.9596, 0.3591], ["Si", 0.3589, 0.1363, 0.3753], ["Zr", 0.9803, 0.2678, 0.6806], ["Si", 0.9208, 0.7459, 0.8493], ["O", 0.4314, 0.6883, 0.7759], ["Si", 0.2483, 0.1151, 0.4769], ["O", 0.3678, 0.1214, 0.6166], ["O", 0.2795, 0.1272, 0.719], ["O", 0.6468, 0.2209, 0.5106], ["O", 0.6293, 0.6482, 0.6614], ["O", 0.3047, 0.7783, 0.4442], ["Si", 0.7633, 0.8474, 0.4793], ["O", 0.4703, 0.294, 0.3726], ["O", 0.8145, 0.1221, 0.539], ["O", 0.9205, 0.1082, 0.814], ["Si", 0.188, 0.7004, 0.7655], ["O", 0.3153, 0.9406, 0.2462], ["O", 0.2315, 0.6834, 0.5325], ["O", 0.0321, 0.74, 0.4469], ["Zr", 0.626, 0.0249, 0.5186], ["O", 0.9829, 0.1839, 0.3958], ["O", 0.8512, 0.2924, 0.8333], ["Zr", 0.9011, 0.9648, 0.7674], ["O", 0.8962, 0.4338, 0.2817], ["O", 0.5545, 0.8651, 0.7016], ["O", 0.0831, 0.838, 0.8568], ["Zr", 0.8051, 0.5899, 0.7607], ["O", 0.7562, 0.454, 0.4845], ["O", 0.6896, 0.878, 0.7776], ["Zr", 0.4488, 0.8808, 0.3892], ["O", 0.8611, 0.6404, 0.6826], ["O", 0.1988, 0.6204, 0.7175], ["O", 0.1847, 0.4006, 0.6764], ["O", 0.0791, 0.6142, 0.6103], ["O", 0.2374, 0.3771, 0.3946], ["O", 0.2665, 0.7809, 0.3503], ["O", 0.3233, 0.379, 0.3095], ["O", 0.4059, 0.5751, 0.6122], ["O", 0.9148, 0.4024, 0.6837], ["Zr", 0.7777, 0.1204, 0.4028], ["O", 0.3125, 0.0826, 0.4293], ["Si", 0.0219, 0.8165, 0.494], ["O", 0.0738, 0.3059, 0.5236], ["O", 0.4689, 0.7207, 0.3859], ["O", 0.8204, 0.8359, 0.7056], ["Zr", 0.4461, 0.4519, 0.3756], ["O", 0.864, 0.2839, 0.4548], ["Si", 0.4696, 0.2825, 0.6306], ["O", 0.2515, 0.3157, 0.7682], ["Zr", 0.3248, 0.9852, 0.7095], ["O", 0.8225, 0.1774, 0.7421], ["O", 0.1902, 0.6079, 0.8098], ["O", 0.888, 0.832, 0.4956], ["Si", 0.9265, 0.5778, 0.2611], ["O", 0.8045, 0.249, 0.3509], ["O", 0.1601, 0.823, 0.6892], ["O", 0.3077, 0.8571, 0.7691], ["O", 0.9724, 0.249, 0.6117], ["Si", 0.907, 0.2299, 0.7928], ["O", 0.6049, 0.6051, 0.3521], ["O", 0.3712, 0.3416, 0.6441], ["Si", 0.3428, 0.4645, 0.6548], ["O", 0.0419, 0.777, 0.3526], ["Zr", 0.5886, 0.7064, 0.731], ["O", 0.4764, 0.4536, 0.4519], ["O", 0.102, 0.0345, 0.7862], ["O", 0.4678, 0.9981, 0.5546], ["O", 0.8979, 0.3788, 0.5436], ["O", 0.1506, 0.9677, 0.5005], ["O", 0.1662, 0.1898, 0.4623], ["Si", 0.9393, 0.7973, 0.3154], ["O", 0.8653, 0.5856, 0.8374], ["Si", 0.7969, 0.7325, 0.661], ["O", 0.0423, 0.5211, 0.894], ["Zr", 0.22, 0.9091, 0.3083], ["O", 0.7614, 0.4021, 0.7599], ["O", 0.7932, 0.9479, 0.434], ["Si", 0.8006, 0.3432, 0.4962], ["O", 0.4355, 0.9588, 0.6482], ["Si", 0.1379, 0.7193, 0.5663], ["Si", 0.1767, 0.1607, 0.7489], ["Zr", 0.2589, 0.4939, 0.7565], ["O", 0.404, 0.0341, 0.3518], ["Zr", 0.0357, 0.6164, 0.6771], ["O", 0.151, 0.5275, 0.4521], ["H", 0.1377, 0.7211, 0.2327], ["H", 0.3147, 0.4463, 0.2915], ["H", 0.8595, 0.4688, 0.1916], ["H", 0.316, 0.9881, 0.2176], ["H", 0.8679, 0.8323, 0.9118], ["H", 0.1204, 0.9145, 0.8345], ["H", 0.1305, 0.5974, 0.8998], ["H", 0.6447, 0.0766, 0.8555]]}, "structure_after_r2scan": {"lattice_angstrom": [[11.424, 0.0, 0.0], [-5.712, 9.894, 0.0], [0.0, 0.0, 27.78]], "sites_fractional": [["W", 0.2065, 0.7274, 0.053], ["Se", 0.8732, 0.3932, 0.9931], ["Se", 0.8731, 0.3923, 0.112], ["W", 0.3737, 0.0612, 0.0531], ["Se", 0.0402, 0.7272, 0.9926], ["Se", 0.0406, 0.7275, 0.1133], ["W", 0.2068, 0.2269, 0.0533], ["Se", 0.8743, 0.896, 0.9944], ["Se", 0.8742, 0.8943, 0.1132], ["W", 0.3745, 0.5613, 0.0534], ["Se", 0.0407, 0.2275, 0.9929], ["Se", 0.041, 0.228, 0.1136], ["W", 0.5409, 0.8938, 0.0533], ["Se", 0.2082, 0.561, 0.9933], ["Se", 0.207, 0.561, 0.1133], ["W", 0.5408, 0.3939, 0.0532], ["Se", 0.2073, 0.0609, 0.9929], ["Se", 0.2073, 0.0605, 0.1136], ["W", 0.7064, 0.7265, 0.0532], ["Se", 0.3738, 0.3941, 0.9933], ["Se", 0.374, 0.3939, 0.1134], ["W", 0.874, 0.0625, 0.0535], ["Se", 0.5407, 0.7272, 0.9929], ["Se", 0.5409, 0.7274, 0.1135], ["W", 0.7055, 0.2257, 0.0529], ["Se", 0.3741, 0.8942, 0.9931], ["Se", 0.3735, 0.894, 0.1131], ["W", 0.8738, 0.5612, 0.053], ["Se", 0.54, 0.2273, 0.9928], ["Se", 0.5403, 0.2272, 0.1134], ["W", 0.0418, 0.8942, 0.0532], ["Se", 0.7066, 0.5599, 0.993], ["Se", 0.7071, 0.5607, 0.1133], ["W", 0.0413, 0.3938, 0.0529], ["Se", 0.7069, 0.0602, 0.9929], ["Se", 0.7066, 0.0606, 0.1135], ["Si", 0.5124, 0.5813, 0.4824], ["Zr", 0.5977, 0.7029, 0.5914], ["Zr", 0.9749, 0.4848, 0.8276], ["O", 0.8274, 0.7402, 0.8961], ["Zr", 0.5215, 0.9014, 0.7779], ["O", 0.0313, 0.3053, 0.3086], ["O", 0.0192, 0.6406, 0.7634], ["O", 0.5205, 0.0647, 0.7397], ["O", 0.2141, 0.0996, 0.3446], ["O", 0.3709, 0.196, 0.5097], ["O", 0.3962, 0.6206, 0.4894], ["Si", 0.5779, 0.9524, 0.6538], ["Si", 0.9346, 0.2546, 0.5565], ["Si", 0.2665, 0.6418, 0.4814], ["O", 0.0297, 0.1259, 0.7181], ["O", 0.628, 0.5739, 0.7638], ["O", 0.0511, 0.8963, 0.2815], ["O", 0.4022, 0.5298, 0.7066], ["O", 0.6621, 0.8405, 0.5221], ["O", 0.217, 0.8568, 0.5898], ["O", 0.5563, 0.3476, 0.5848], ["O", 0.5676, 0.5623, 0.5339], ["O", 0.0066, 0.7076, 0.5396], ["Zr", 0.0845, 0.3022, 0.4534], ["Zr", 0.1057, 0.66, 0.3983], ["O", 0.6454, 0.6933, 0.4509], ["Zr", 0.6674, 0.7815, 0.3773], ["O", 0.0891, 0.673, 0.266], ["O", 0.5641, 0.9897, 0.8394], ["O", 0.8744, 0.7827, 0.8002], ["O", 0.695, 0.1087, 0.6591], ["O", 0.5858, 0.0004, 0.4462], ["O", 0.8035, 0.7702, 0.606], ["O", 0.0051, 0.4831, 0.3655], ["O", 0.8521, 0.6383, 0.2902], ["Zr", 0.6835, 0.2405, 0.7119], ["O", 0.5929, 0.8761, 0.6069], ["O", 0.0371, 0.3633, 0.7739], ["Si", 0.9302, 0.3601, 0.3271], ["O", 0.8794, 0.5508, 0.2055], ["Si", 0.3649, 0.9801, 0.598], ["O", 0.8403, 0.8342, 0.341], ["Zr", 0.1289, 0.2306, 0.3449], ["Zr", 0.555, 0.3519, 0.5146], ["O", 0.5541, 0.274, 0.6743], ["O", 0.6408, 0.9464, 0.3599], ["Si", 0.3454, 0.1209, 0.3761], ["Zr", 0.9734, 0.2599, 0.6811], ["Si", 0.9142, 0.7385, 0.8508], ["O", 0.4257, 0.6825, 0.775], ["Si", 0.2386, 0.0993, 0.4775], ["O", 0.3565, 0.1101, 0.6171], ["O", 0.2726, 0.1212, 0.718], ["O", 0.6391, 0.2075, 0.5106], ["O", 0.6243, 0.6399, 0.6616], ["O", 0.2991, 0.767, 0.4448], ["Si", 0.7573, 0.8352, 0.4799], ["O", 0.4613, 0.2783, 0.3762], ["O", 0.8076, 0.1107, 0.5388], ["O", 0.9145, 0.1015, 0.8138], ["Si", 0.1824, 0.6932, 0.7655], ["O", 0.3207, 0.9271, 0.2481], ["O", 0.2245, 0.6725, 0.5332], ["O", 0.026, 0.7253, 0.4479], ["Zr", 0.6171, 0.0126, 0.5196], ["O", 0.9772, 0.1737, 0.396], ["O", 0.8461, 0.2874, 0.8329], ["Zr", 0.8948, 0.957, 0.7681], ["O", 0.8866, 0.4194, 0.2812], ["O", 0.5503, 0.8584, 0.7008], ["O", 0.077, 0.826, 0.8581], ["Zr", 0.7992, 0.5844, 0.7618], ["O", 0.7465, 0.4405, 0.4838], ["O", 0.6837, 0.8701, 0.7772], ["Zr", 0.4428, 0.8688, 0.3899], ["O", 0.8548, 0.6325, 0.6834], ["O", 0.1926, 0.6124, 0.7175], ["O", 0.178, 0.3931, 0.6761], ["O", 0.0732, 0.602, 0.6112], ["O", 0.2316, 0.3642, 0.396], ["O", 0.2623, 0.7643, 0.351], ["O", 0.3215, 0.3704, 0.3118], ["O", 0.4009, 0.5707, 0.613], ["O", 0.9077, 0.3944, 0.6845], ["Zr", 0.7719, 0.1084, 0.4031], ["O", 0.2983, 0.0632, 0.4298], ["Si", 0.0145, 0.8017, 0.4947], ["O", 0.0668, 0.2972, 0.5241], ["O", 0.4642, 0.7085, 0.3885], ["O", 0.8153, 0.8284, 0.706], ["Zr", 0.4401, 0.4382, 0.3773], ["O", 0.8566, 0.272, 0.4549], ["Si", 0.4599, 0.2716, 0.6304], ["O", 0.2445, 0.3078, 0.7685], ["Zr", 0.3187, 0.9793, 0.7096], ["O", 0.8149, 0.1702, 0.7422], ["O", 0.1857, 0.5998, 0.8093], ["O", 0.8804, 0.8172, 0.4959], ["Si", 0.9213, 0.5658, 0.2616], ["O", 0.7968, 0.2352, 0.351], ["O", 0.1547, 0.8148, 0.69], ["O", 0.302, 0.8498, 0.7687], ["O", 0.9631, 0.2396, 0.6122], ["Si", 0.9004, 0.2233, 0.7929], ["O", 0.5988, 0.592, 0.3538], ["O", 0.3643, 0.3345, 0.6432], ["Si", 0.3363, 0.4574, 0.6549], ["O", 0.0395, 0.7654, 0.3535], ["Zr", 0.5823, 0.6983, 0.7309], ["O", 0.469, 0.4419, 0.4544], ["O", 0.0964, 0.0266, 0.7859], ["O", 0.4577, 0.9888, 0.5544], ["O", 0.8881, 0.3667, 0.5438], ["O", 0.1422, 0.9529, 0.5023], ["O", 0.1563, 0.1746, 0.4639], ["Si", 0.9363, 0.7861, 0.3169], ["O", 0.8588, 0.5786, 0.8377], ["Si", 0.7919, 0.7252, 0.6613], ["O", 0.04, 0.5152, 0.8934], ["Zr", 0.2155, 0.8901, 0.3064], ["O", 0.7531, 0.3959, 0.7596], ["O", 0.7873, 0.9358, 0.4347], ["Si", 0.7921, 0.3306, 0.496], ["O", 0.4283, 0.9502, 0.6481], ["Si", 0.13, 0.7069, 0.5671], ["Si", 0.1699, 0.1532, 0.7487], ["Zr", 0.2526, 0.4862, 0.7571], ["O", 0.3907, 0.0193, 0.352], ["Zr", 0.0292, 0.6069, 0.6777], ["O", 0.1451, 0.5155, 0.4528], ["H", 0.1408, 0.6727, 0.2386], ["H", 0.3339, 0.4302, 0.2856], ["H", 0.8533, 0.465, 0.1905], ["H", 0.3372, 0.9333, 0.214], ["H", 0.8577, 0.823, 0.9138], ["H", 0.1178, 0.9051, 0.8372], ["H", 0.1288, 0.5851, 0.903], ["H", 0.6287, 0.0637, 0.8587]]}, "definitions": "The barrier for holes is the channel's valence edge less the insulator's, and that for electrons is the insulator's conduction edge less the channel's. By our own rule, the glass's valence edge passes over one filled level for every 20 anions, which in oxides usually puts it 0.2 to 0.7 eV under the highest, and with nitrogen can put it further. Its conduction edge passes over up to as many empty levels that are spread over fewer than ten atoms.", "run_times": ["r²SCAN and HSE06 on the channel in our DFT code, 2 runs (3 to 12 atoms): 24 to 45 s each on 16 vCPUs (AMD EPYC, Intel Xeon).", "melt, quench and vibrations of the glass with PET-MAD, 6 runs (108 atoms): 3,154 to 3,234 s each on 4 vCPUs (AMD EPYC).", "r²SCAN relaxation of the glass in our DFT code, 6 runs (108 atoms): 109 to 678 s each on 16 vCPUs (AMD EPYC, Intel Xeon).", "levels of the glass in our DFT code, once with HSE06 and twice with dielectric-dependent PBE0, 6 runs (108 atoms): 219 to 726 s each on 16 vCPUs (AMD EPYC, Intel Xeon).", "melt and quench of the film with PET-MAD, 16 runs (138 atoms): 2,340 to 4,537 s each on 4 vCPUs (AMD EPYC).", "relaxation of the sheet on the film with PET-MAD and D3, 16 runs (174 atoms): 453 to 1,020 s each on 4 vCPUs (AMD EPYC).", "r²SCAN+rVV10 relaxation of the stack in our DFT code, 15 runs (174 atoms): 90 to 253 s each on 16 vCPUs (AMD EPYC, Intel Xeon).", "r²SCAN+rVV10 relaxation of the stack in our DFT code, with no result as it stopped with an error, 2 runs: 234 to 244 s each on 16 vCPUs (AMD EPYC)."]}